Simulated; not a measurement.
{"formula": "SrRh3Ge2", "space_group": "Imma", "property": "orbital make-up of the electronic states", "method": {"name": "r²SCAN, with Löwdin's projections of the states", "program": "our DFT code", "known_error": "In our tests on 61 crystals, our DFT code and VASP agreed within 0.05 eV on a centre and 1 point on a share nine times in ten, but another choice of orbitals often changes a share by 10 to 60% of itself, and typically moves a centre by 0.1 eV, or by 0.3 for an early metal's d and 0.7 for a metal's p."}, "notes": ["Our DFT code projects the states on free atoms' orbitals, made orthogonal by Löwdin's method, and our own script averages over energy, so counts and shares are approximate.", "A shell's centre is the mean energy of the middle 80% of its filled states, over all its element's atoms, and its marks are the means around their 10% and 90% points. Its count includes its share of the bonds, so a formally empty shell has one too.", "Energies are from the Fermi level, and states are counted down to −12 eV, or −17 for Ge 4s and Ge 4p. A shell may have gaps between its marks, so its centre is a mean and needn't be a level. Weight in a distant band can pull a mark far out, and the centre too.", "Densities of states are of both spins, and are converged to about 5%, except beside narrow peaks and in dips. Those at the Fermi level are averaged over about 0.1 eV, so beside a steep edge they take in its tail.", "The rest of the states lies in shells that aren't named, such as most elements' outer s, or in no orbital, as between the atoms. Most metals' empty p shells aren't projected on, so their neighbours' counts and shares take in part of that weight.", "The empty d shell of Sr is projected on for the shares, and not for the counts.", "The d shell of Sr is wide enough to take in part of the neighbours' states, so its weight at the Fermi level can be too high."], "structure": {"cell": {"a": 7.338, "b": 9.966, "c": 5.75}, "sites": [["Sr", "4e", 0, 0.25, 0.7286], ["Rh", "4c", 0.25, 0.25, 0.25], ["Rh", "8f", 0.2734, 0, 0], ["Ge", "8h", 0, 0.081, 0.2165]], "relaxed_in": "r²SCAN", "starting_structure": "a calculated one, made by putting other elements into a structure from the Materials Project or the Crystallography Open Database and relaxing it with the learned potential PET-OMat"}, "values": {"filled_shells": {"Rh 4d": {"electrons_per_atom": 8.5, "centre_eV": -2.39, "lower_mark_eV": -4.6, "upper_mark_eV": -0.9}, "Ge 4s": {"electrons_per_atom": 1.4, "centre_eV": -9.38, "lower_mark_eV": -10.7, "upper_mark_eV": -5.1}, "Ge 4p": {"electrons_per_atom": 2.8, "centre_eV": -3.73, "lower_mark_eV": -5.8, "upper_mark_eV": -0.9}}, "states_at_the_fermi_level_per_eV_per_atom": 0.35, "mean_states_per_eV_per_atom_in_ranges_from_the_fermi_level": {"−1.5 to 0 eV": 0.99, "−0.3 to 0 eV": 0.42, "0 to 0.3 eV": 0.33, "0 to 1.5 eV": 0.33}, "shares_at_the_fermi_level_percent": {"Rh 4d": 58, "Ge 4p": 25, "Sr 4d": 6, "Ge 4s": 3, "the rest": 8}, "states_at_the_fermi_level_per_eV_per_atom_of_its_element": {"Sr 4d": 0.13, "Rh 4d": 0.41, "Ge 4s": 0.028, "Ge 4p": 0.27}}, "ground_state": {"method": "r²SCAN", "program": "our DFT code", "energy_above_hull_meV_per_atom": 0, "magnetic_order": "none"}, "notes_on_the_results": {"notes": ["Within 1.5 eV of the Fermi level the density of states, per eV and atom and averaged over about 0.1 eV, is highest (1.73) at −1.40 eV. Within 1.5 eV of the Fermi level it is lowest (0.080) at +0.70 eV."]}, "run_times": {"this_property": ["Our DFT code, r²SCAN single point with density of states, 2 runs (12 atoms, 8×8×8 k-mesh, 15×15×15 k-mesh for the density of states): 93 s to 1.7 min each on 16 vCPUs (Intel Xeon).", "Of these, the runs added for the analysis of the shells (methods run: r²SCAN) used 25 vCPU-minutes.", "Of these, the runs added for the analysis of the Fermi level (methods run: r²SCAN) used 28 vCPU-minutes.", "A calculation may also rest on runs that weren't added for it."]}}